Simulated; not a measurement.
{"material": "A free film of monoclinic (P2₁/c) Hf0.5Zr0.5O2 with (100) faces, 6 layers of cations thick, at its crystal's own lattice, bare", "series": ["A free film of Hf0.5Zr0.5O2, about 1.5 nm thick, at its crystal's own lattice, bare. What changes is the phase and its face.", "A free film of Hf0.5Zr0.5O2 with faces that come from the fluorite cube's {100}, 6 layers of cations thick, at its crystal's own lattice, bare. What changes is the phase and its face.", "A free film of a compound in the phase monoclinic (P2₁/c) with (100) faces, 6 layers of cations thick, at its crystal's own lattice, bare. What changes is the compound.", "A free film of monoclinic (P2₁/c) Hf0.5Zr0.5O2 with (100) faces, at its crystal's own lattice, bare. What changes is the thickness.", "A free film of monoclinic (P2₁/c) Hf0.5Zr0.5O2 with (100) faces, 6 layers of cations thick, bare. What changes is the strain.", "A free film of monoclinic (P2₁/c) Hf0.5Zr0.5O2 with (100) faces, 6 layers of cations thick, at its crystal's own lattice, with both faces ended alike. What changes is the ending.", "A free film of monoclinic (P2₁/c) Hf0.5Zr0.5O2 with (100) faces, 6 layers of cations thick, at its crystal's own lattice, bare. What changes is the cell, in which a larger one allows more reconstructions."], "method": "Plane-wave PAW DFT in VASP 6.6.1, with static nuclei and a 600 eV cutoff, on a neutral periodic film of Hf6Zr6O24 with 14 Å of vacuum and a dipole correction. It was cut from the crystal's r²SCAN+rVV10 structure (indexed on a cell of 5.107, 5.209 and 5.268 Å at 90.0°, 99.2° and 90.0°), with a face of 5.209 × 5.268 Å at 90.0°. Hf and Zr fill alternate planes, which cross the film. Energies are on a 2×2 k-mesh that is shifted off Γ. Levels are on a 2×2 one with Γ, which can miss a band's edge, and so are HSE06's energies, as differences from r²SCAN+rVV10's. One-shot HSE06 is HSE06's energy and levels on r²SCAN+rVV10's orbitals, without self-consistency. There is no vibrational energy, substrate or electrode. The learned potential PET-MAD, with an electrostatic term of ours, relaxed 162 arrangements of a face on 1 cut between the layers of cations, with the inside held, and then 20 whole films. It also relaxed 4 starts made from the forms that like films take at another thickness or strain, in a smaller cell or in a like compound, or from its own with Hf and Zr exchanged. With steps from PET-MAD, r²SCAN+rVV10 relaxed 3 structures, and this is the lowest that keeps the phase. The others ended +0.11 and +0.22 eV from it. No larger cell was searched, and no other phase unless this film or a like one fell into it. Every atom was free, with no symmetry. The other functionals' values are single points on that structure and on its crystal's. By our own marks, a film keeps its phase if at most a twentieth of its middle layers' bonds break, as few are new, and as vectors they lie within 0.42 Å of the crystal's on average. A bond that moves by over 1.2 Å counts as broken.", "known_errors": ["r²SCAN+rVV10's bare surface energies, as means over Wulff shapes, against 17 measured on oxides, nearly all by calorimetry on powders: 28% off on average (our mark is 25%), and 7 are too large in size; the changes between them are 79% off (mark 50%), and 37 of 49 go the right way. This missed our marks. The measurements disagree too: monoclinic ZrO2 has 3.45 J/m² by its heat of solution (Radha et al., 2009), and 1.93 by that of adsorbing water (Drazin and Castro, 2015).", "r²SCAN+rVV10's shifts of the outer atoms, against 18 from diffraction on TiO2, Al2O3, MgO and ZnO: 64% off on average (our mark is 40%), and 12 are too large in size; 16 of 18 have the right sign. This missed our marks.", "The crystals' ionisation energies in HSE06, one-shot or self-consistent, against 9 from photoemission on oxides and GaN: 7% off on average (our mark is 10%), and 3 are too large in size; the changes between them are 71% off (mark 50%), and 24 of 27 go the right way. This missed our marks.", "A search with twice the effort, from another seed, found a lower form, by over 0.02 J/m², in 0 of 40 bare films that keep their phase. The largest gain was 0.00 J/m², or 0% of their mean surface energy.", "The records give the forms so found, but a film with no such start may have missed as much.", "In PBEsol, Quantum ESPRESSO's energies for each area differ from VASP's by 1.1% on average, in 82 of our bare films.", "On average over the 306 of our bare Hf0.5Zr0.5O2 films that had both, one-shot HSE06 differs from self-consistent HSE06 by 0.2% in the energy for each area, +0.05 eV (+0.6%) in the ionisation energy and +0.13 eV (+2.4%) in the gap."], "thickness_at_the_crystal's_density_nm": 1.51, "r²SCAN+rVV10_phase": "Of the 40 bonds that its middle has as cut, it has broken 0, and it has made 0 new. As vectors they lie 0.03 Å from the crystal's. The coordination there is 6.8. So it keeps its phase.", "energies": {"about": "The film's energy over that of its crystal, for the area of its two faces, so it's their mean.", "surface_energy_J_per_m2": {"r²SCAN+rVV10": 2.064, "r²SCAN": 1.836, "PBEsol": 1.697, "LDA": 1.917, "one-shot HSE06": 1.718, "HSE06": 1.715, "spread_as_percent_of_the_main_value": 18}, "the_compound's_usual_phase": "monoclinic (P2₁/c)", "the_film's_energy_over_that_phase's_crystal_meV_per_cation": {"r²SCAN+rVV10": 589.2, "r²SCAN": 524.0, "PBEsol": 484.4, "LDA": 547.3, "one-shot HSE06": 490.3, "HSE06": 489.4}}, "r²SCAN+rVV10_stress": {"about": "The film's stress beyond its crystal's, as the mean of its two faces. It's positive where a face would shrink, and x is along the cell's first axis.", "surface_stress_N_per_m": {"xx": 0.75, "yy": -0.53, "xy": 0.0}}, "levels_eV": {"the_top's_vacuum_over_the_bottom's": {"r²SCAN+rVV10": 0.0, "r²SCAN": 0.0, "PBEsol": 0.0, "LDA": 0.0, "HSE06": 0.0}, "about_the_edges": "Against the vacuum beside each face. The film's own edges are its last filled and first empty levels, wherever in the film they lie. The crystal's edges are those of the bulk, placed by the mean potential at the middle layers' cations, so they leave out surface states and confinement.", "the_film's_own_edges": {"r²SCAN+rVV10": {"top": {"ionisation_energy": 7.53, "electron_affinity": 3.54}, "bottom": {"ionisation_energy": 7.53, "electron_affinity": 3.54}, "gap": 3.99}, "one-shot HSE06": {"top": {"ionisation_energy": 8.27, "electron_affinity": 3.1}, "bottom": {"ionisation_energy": 8.27, "electron_affinity": 3.1}, "gap": 5.17}, "HSE06": {"top": {"ionisation_energy": 8.25, "electron_affinity": 3.2}, "bottom": {"ionisation_energy": 8.25, "electron_affinity": 3.2}, "gap": 5.05}}, "the_crystal's_edges": {"r²SCAN+rVV10": {"top": {"ionisation_energy": 7.83, "electron_affinity": 3.56}, "bottom": {"ionisation_energy": 7.83, "electron_affinity": 3.56}, "gap": 4.27}, "one-shot HSE06": {"top": {"ionisation_energy": 8.56, "electron_affinity": 3.11}, "bottom": {"ionisation_energy": 8.56, "electron_affinity": 3.11}, "gap": 5.45}, "HSE06": {"top": {"ionisation_energy": 8.57, "electron_affinity": 3.21}, "bottom": {"ionisation_energy": 8.57, "electron_affinity": 3.21}, "gap": 5.35}}}, "r²SCAN+rVV10_structure": {"about": "Coordinations are Hoppe's effective ones, with their weighted bond lengths. An anion's charge is Bader's, with its hydrogens'. A face's anions are those down to 1.2 Å under its outer layer of cations.", "space_group_within_0.05_A": "P2_1", "its_cut_leaves_two_like_faces": true, "the_crystal": {"coordination": 6.7, "bond_A": 2.134, "bader_charge_e": 2.66, "anions": ["4 O on 3 cations at 2.09 Å, -1.31 e", "4 O on 4 cations at 2.20 Å, -1.36 e"]}, "layers_of_cations_from_the_top": {"coordination": [5.2, 6.7, 6.8, 6.8, 6.7, 5.2], "bond_A": [2.078, 2.13, 2.135, 2.135, 2.13, 2.078], "bader_charge_e": [2.57, 2.65, 2.66, 2.66, 2.65, 2.57]}, "spacings_between_them_A": [2.203, 2.797, 2.245, 2.797, 2.203], "their_changes_from_the_crystal's_percent": [-2.1, 0.2, -0.3, 0.2, -2.1], "each_face's_anions_and_any_foreign_ones_inside": {"top": ["2 O on 2 cations at 1.97 Å, -1.21 e", "2 O on 4 cations at 2.24 Å, -1.38 e"], "bottom": ["2 O on 2 cations at 1.97 Å, -1.21 e", "2 O on 4 cations at 2.24 Å, -1.38 e"]}, "cell_A": [[5.209, 0.0, 0.0], [0.0, 5.268, 0.0], [0.0, 0.0, 28.3]], "fractional_positions": {"O": "0.8125 0.0548 0.7528; 0.6720 0.5534 0.7524; 0.2627 0.0063 0.6896; 0.2380 0.5009 0.6894; 0.7442 0.9779 0.6656; 0.7573 0.4745 0.6654; 0.1551 0.8967 0.6027; 0.3395 0.3946 0.6020; 0.8416 0.2462 0.5761; 0.6522 0.7447 0.5753; 0.2593 0.1617 0.5096; 0.2414 0.6574 0.5095; 0.7414 0.1395 0.4905; 0.7593 0.6352 0.4904; 0.1521 0.0521 0.4247; 0.3414 0.5507 0.4239; 0.8395 0.4022 0.3980; 0.6551 0.9001 0.3973; 0.2572 0.3224 0.3346; 0.2441 0.8190 0.3344; 0.7379 0.2960 0.3106; 0.7626 0.7906 0.3104; 0.1719 0.2435 0.2476; 0.3123 0.7419 0.2472", "Zr": "0.9267 0.7504 0.7180; 0.4494 0.7347 0.6385; 0.9548 0.9048 0.5397; 0.4548 0.8920 0.4603; 0.9493 0.0621 0.3615; 0.4266 0.0464 0.2820", "Hf": "0.5661 0.2505 0.7146; 0.0487 0.2342 0.6385; 0.5440 0.4051 0.5396; 0.0440 0.3917 0.4604; 0.5486 0.5627 0.3615; 0.0660 0.5463 0.2853"}}, "run_times": ["a crystal's r²SCAN+rVV10 relaxation in VASP, with steps from PET-MAD (12 atoms): 255 s on 16 vCPUs (AMD EPYC).", "a search of the faces with the learned potential PET-MAD, 2 runs (36 atoms): 131 to 163 s each on 16 vCPUs (AMD EPYC, Intel Xeon).", "a film's r²SCAN+rVV10 relaxation in VASP, with steps from PET-MAD, 3 runs (36 atoms): 414 to 761 s each on 16 vCPUs (AMD EPYC, Intel Xeon).", "relaxations with the learned potential PET-MAD (36 atoms): 20 s on 8 vCPUs (AMD EPYC).", "a film's single points in VASP, in r²SCAN+rVV10, r²SCAN, PBEsol and the LDA, with Bader's charges by critic2 (36 atoms): 462 s on 16 vCPUs (Intel Xeon).", "a film's one-shot HSE06 single point in VASP, after one in r²SCAN+rVV10 (36 atoms): 462 s on 16 vCPUs (AMD EPYC).", "a film's HSE06 single point in VASP, after one in r²SCAN+rVV10 (36 atoms): 2,430 s on 32 vCPUs (AMD EPYC).", "a crystal's single points in VASP, in r²SCAN+rVV10, r²SCAN, PBEsol and the LDA, with Bader's charges by critic2 (12 atoms): 189 s on 8 vCPUs (AMD EPYC).", "a crystal's one-shot HSE06 single point in VASP, after one in r²SCAN+rVV10, 2 runs (12 atoms): 116 to 210 s each on 8 vCPUs (AMD EPYC).", "a crystal's HSE06 single point in VASP, after one in r²SCAN+rVV10 (12 atoms): 523 s on 16 vCPUs (Intel Xeon).", "a crystal's single points in VASP, in r²SCAN+rVV10, r²SCAN, PBEsol and the LDA, with Bader's charges by critic2 (12 atoms): 322 s on 16 vCPUs (AMD EPYC).", "a crystal's HSE06 single point in VASP, after one in r²SCAN+rVV10 (12 atoms): 929 s on 32 vCPUs (AMD EPYC)."]}